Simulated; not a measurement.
{"formula": "Na2CdGeSe4", "space_group": "C2", "property": "refractive index and optical absorption", "method": {"name": "r²SCAN+rVV10 by independent particles, moved to HSE06's gap, without excitons, local fields, phonons or spin–orbit coupling", "program": "dft", "known_error": "In our tests on 54 crystals with direct gaps over 1.2 eV, it missed the refractive index measured below the gap by 3% on average, while Abbe numbers were about a quarter too high, and absorption near the edge was often only half the measured."}, "notes": ["The onsets share the error of HSE06's gap. In our tests on 150 semiconductors to which it gave 1 to 4 eV, HSE06 missed the measured gap by 0.3 eV on average, and was up to about 1 eV too narrow in ionic ones.", "The remaining notes are on the crystal's structure and ground state.", "The gap in r²SCAN+rVV10 is typically 20 to 30% too narrow, by our tests."], "caution": "The crystal's structure or ground state is in some doubt; see the notes after the results.", "values": {"refractive_index_at_long_wavelengths": 2.37, "electronic_permittivity": 5.61, "refractive_index_at_589_nm": 2.56, "refractive_index_at_589_nm_by_polarisation": {"along b": 2.47, "along a": 2.53, "perpendicular to the ab plane": 2.68}, "birefringence_at_long_wavelengths": 0.198, "birefringence_at_589_nm": 0.206, "abbe_number": null, "onset_of_direct_absorption_at_1_per_μm_eV": 2.58, "onset_above_band_gap_eV": 0.14, "onset_of_direct_absorption_at_10_per_μm_eV": 3.1, "direct_absorption_at_589_nm_per_μm": 0, "efficiency_of_an_ideal_solar_cell_0.5_μm_thick_by_direct_absorption_percent": 10.9}, "structure": {"cell": {"a": 8.855, "b": 8.877, "c": 6.859, "beta": 129.79}, "sites": [["Na", "2a", 0, 0, 0], ["Na", "2b", 0, 0.2293, 0.5], ["Cd", "2a", 0, 0.4386, 0], ["Ge", "2b", 0, 0.6674, 0.5], ["Se", "4c", 0.2082, 0.5187, 0.4768], ["Se", "4c", 0.2034, 0.7807, 0.9083]], "relaxed_in": "r²SCAN+rVV10", "starting_structure": "a calculated one, made by putting other elements into a structure from the Materials Project or the Crystallography Open Database and relaxing it with the learned potential PET-OMat"}, "ground_state": {"method": "r²SCAN+rVV10", "program": "dft", "energy_above_hull_meV_per_atom": 20, "magnetic_order": "none"}, "notes_on_the_results": {"notes": ["Every transition is moved up by 0.46 eV, which makes the least direct gap 2.45 eV, as in HSE06. The band gap in HSE06 is 2.43 eV, and without phonons nothing is absorbed between the two.", "The transition across r²SCAN+rVV10's least direct gap, at Γ, is allowed: its Kane energy 2|p|²/m is 2.30 eV, as a mean over polarisations.", "Some polarisation reaches 1 per μm at 2.47 eV, and at 2.93 eV all of them do, a spread of 0.46 eV. The first polarisation lies along b and the last nearly perpendicular to the ab plane, 90° apart.", "Up to 9 eV, the mean ε₂, smoothed by 0.1 eV, has peaks of 3.8 at 3.4 eV, 6.6 at 5.0 eV, 9.4 at 6.0 eV and 7.5 at 7.1 eV.", "The mean index rises by 0.2190 from 656 to 486 nm, for an Abbe number of 7.1, which doesn't count, since the crystal absorbs at or near those wavelengths.", "Sunlight (AM1.5G) offers 7.1 mA/cm² above the band gap of 2.43 eV, of which a film 500 nm thick on a mirror, with no reflection at its front, absorbs 5.5. With only the radiative loss of a perfect absorber with that gap, a film's efficiency would be 10.9%.", "The remaining notes are on the crystal's structure and ground state.", "The crystal's relaxation moved far from the starting structure."]}, "run_times": {"this_property": ["HSE06 single point with band energies (8 atoms, 48 k-points, bands at 4 k-points): 23 s on 16 vCPUs (AMD EPYC).", "r²SCAN+rVV10 single point with independent-particle optics (8 atoms, 75 k-points, 96 bands, k·p interpolation between the k-points): 62 s on 4 vCPUs (Intel Xeon).", "r²SCAN+rVV10 single point with independent-particle optics (8 atoms, 75 k-points, 1 k-point for the optics, 15 empty bands): 39 s on 4 vCPUs (Intel Xeon).", "Together these used 13 vCPU-minutes."]}}